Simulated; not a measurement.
{"material": "amorphous SiO₂/largely crystalline HfO₂ with an oxide layer of 75% Sr and 25% Sn", "family": "dipole layers between amorphous silica and largely crystalline hafnia", "design": {"dopant": "Sr", "codopant": "Sn", "share": 25}, "added_cations_1e14_per_cm2": {"Sn": 1.81, "Sr": 5.44}, "method": "Learned potentials made this structure. NEP89 quenched the two films, and PET-MAD relaxed them, and then, with every mass set to 25 u, melted the middle of the stack at 5000 K, held it at 3200 K for 4.5 ps, cooled it to 1400 K in 9 ps and then to 100 K, and relaxed it. r²SCAN at 500 eV (PAW, Γ point, dipole correction) then relaxed it for up to 12 steps, towards 0.12 eV/Å. Atoms tagged 0 stayed where the potentials put them, and those tagged 2 moved as one body. The undoped stacks' and crystalline oxides' values were calculated beforehand in the DFT code, with the same PAW files. A threshold shift is the vacuum step of a blank, which is the same stack with a layer of HfO₂, less this stack's.", "check_against_measurements": "This method missed its check: for six elements, differences between mean shifts were 0.32 V off, where 0.25 was allowed and predicting no change gives 0.44. That supports a large change's direction, and not its size. The other quantities are unchecked. No measured shift was compared for Sn. Measured with Sr alone, in other stacks: the most negative of five caps of unknown dose (Kirsch et al., Applied Physics Letters, 2008), whose shifts were 0.25 to 0.6 V in size (Sivasubramani et al., VLSI Symposium 2007).", "limits": "There is no silicon channel, gate metal or fixed charge, and the layer was put at the interface by hand. The potentials have no explicit long-range electrostatics. PET-MAD's energies favour large dipoles more than r²SCAN's do, so it probably exaggerates differences between layers. The slab's free faces can set its gap. The melt's height is fixed by an assumed volume for each oxide, which the added thickness mostly repeats.", "note": "This is one small glass. Its step scatters from glass to glass by 0.6 to 1.2 V, depending on the layer, so only the mean of many is a prediction. A state's shares are as the DFT code divides it among the atoms, and another division would give other shares.", "zero_of_the_shifts": "The blank only adds HfO₂ to HfO₂, which should shift nothing, yet its vacuum step lies 0.26 ± 0.05 V from that of the stack with no layer, for an unknown cause. So the zero of these shifts is unsure by about that much, and those from the blank were mostly more negative than the measured ones.", "threshold_shift_of_all_cells_V": {"mean": -0.89, "standard_error": 0.088, "cells": 121, "mean_from_the_stack_with_no_layer": -0.623}, "r2SCAN": {"vacuum_step_hafnia_less_silica_eV": 0.396, "slab_gap_eV": 3.301, "highest_filled_state_shares": {"Si": 0.0, "O": 0.94, "Hf": 0.05, "Sr": 0.01, "Sn": 0.0}, "lowest_empty_state_shares": {"Si": 0.11, "O": 0.64, "Hf": 0.02, "Sr": 0.11, "Sn": 0.13}, "threshold_shift_V": -2.261, "largest_force_left_eV_per_angstrom": 0.079, "dopants": {"Sn": {"effective_coordination_number": 5.21, "oxygen_bond_angstrom": 2.045, "share_of_its_oxygens_on_Si": 0.6, "share_of_its_oxygens_on_Hf": 0.4}, "Sr": {"effective_coordination_number": 5.01, "oxygen_bond_angstrom": 2.496, "share_of_its_oxygens_on_Si": 0.63, "share_of_its_oxygens_on_Hf": 0.56}}, "Si_O_Si_bridges": 39, "oxygens_on_one_Si": 18, "O_O_bonds": 0}, "structure_from_the_learned_potentials": {"cell_angstrom": [10.5, 10.5, 29.0], "elements": "Si O O O O Si O Si O O O O O O O O Si O O O O Si Si O Si Si Si Si O O O O O O O O O Si O O O Si Si O O O Si O Si Si Si Si O O Si O O O O O O O Si Si O O Si Si O Si O O O O O O O Hf O O O O O O Hf Hf Hf Hf Hf Hf Hf O O Hf Hf Hf Hf Hf Hf Hf Hf Hf Hf O O O O O Hf O O O Hf O O Hf O O O O O O O O O O O O O Hf O O Hf O O O O O Hf O O O O O O Sr O Sr Sr O Sr O O O O Sr Sn O Sn O Sr O", "tags": "000001100110010111111111100010001000000110111110011101001001010011111110221112121112121112222121111112212212211121221112221222122211222211122112111111111111111111", "positions_angstrom": [[9.438, 1.567, 7.224], [3.667, 6.087, 7.383], [10.252, 8.343, 5.604], [7.912, 2.169, 7.377], [0.241, 3.894, 8.505], [0.08, 8.086, 16.793], [3.61, 3.674, 10.519], [0.986, 3.529, 7.132], [6.335, 0.138, 7.138], [6.74, 6.102, 11.992], [4.611, 10.2, 10.396], [3.45, 8.221, 8.907], [4.907, 9.695, 5.247], [1.363, 2.289, 10.462], [9.073, 8.654, 8.103], [1.931, 4.034, 12.539], [2.002, 3.705, 10.967], [7.289, 0.076, 10.344], [9.725, 7.978, 10.765], [2.983, 8.589, 11.929], [9.187, 8.307, 15.884], [6.187, 6.984, 10.749], [5.045, 3.382, 11.263], [9.152, 4.637, 16.212], [10.149, 4.942, 9.56], [6.342, 1.71, 7.494], [2.511, 9.424, 8.317], [1.383, 8.343, 5.807], [8.222, 10.315, 12.766], [2.467, 2.821, 7.254], [5.47, 8.047, 7.187], [5.261, 2.635, 6.678], [5.435, 1.805, 11.506], [9.355, 0.16, 6.443], [1.267, 4.969, 6.458], [10.402, 2.577, 6.368], [9.43, 6.233, 8.844], [3.481, 10.419, 5.658], [10.253, 1.352, 8.618], [1.709, 10.236, 9.47], [5.137, 6.506, 9.546], [2.72, 5.62, 6.137], [4.983, 0.681, 17.639], [9.066, 4.451, 10.636], [5.748, 1.742, 8.996], [5.626, 8.228, 11.62], [3.54, 0.401, 13.976], [7.583, 8.795, 5.858], [6.082, 9.27, 6.323], [5.814, 0.767, 10.278], [4.385, 9.255, 11.75], [8.914, 7.685, 9.417], [2.229, 6.995, 5.373], [10.08, 0.272, 10.92], [9.071, 9.065, 6.514], [2.196, 9.582, 5.088], [8.342, 2.123, 11.332], [1.453, 8.596, 7.413], [3.56, 4.339, 5.47], [7.362, 7.553, 9.797], [3.37, 10.364, 7.299], [1.34, 7.435, 16.072], [4.518, 7.212, 8.196], [3.714, 2.834, 6.157], [4.421, 1.668, 14.584], [7.733, 3.846, 12.994], [8.524, 0.513, 11.371], [7.878, 3.665, 11.4], [2.482, 1.308, 13.097], [0.633, 0.942, 9.9], [6.434, 3.937, 10.62], [3.457, 1.497, 5.227], [0.318, 9.864, 21.885], [3.823, 2.09, 22.094], [0.007, 4.599, 18.936], [9.419, 0.962, 20.159], [3.613, 10.263, 17.766], [7.321, 0.618, 23.474], [7.444, 2.602, 18.307], [7.317, 9.864, 21.887], [2.856, 9.99, 15.067], [5.344, 5.542, 19.929], [8.035, 6.139, 19.407], [5.569, 7.025, 23.905], [7.082, 4.325, 19.602], [3.821, 0.617, 23.473], [8.471, 2.795, 16.637], [7.382, 1.254, 19.921], [10.275, 6.329, 19.84], [2.07, 8.456, 22.37], [9.07, 3.209, 22.39], [9.068, 4.583, 23.859], [2.071, 1.768, 23.909], [8.118, 6.284, 16.705], [5.57, 8.455, 22.37], [0.198, 9.924, 19.723], [7.827, 9.781, 16.801], [4.792, 4.078, 16.594], [6.118, 7.162, 19.04], [3.24, 5.067, 19.853], [3.897, 9.386, 19.607], [7.319, 5.875, 23.484], [3.819, 5.875, 23.484], [5.894, 2.888, 20.334], [9.069, 7.024, 23.905], [5.568, 9.829, 23.837], [7.542, 6.446, 14.775], [2.068, 4.583, 23.858], [5.571, 3.207, 22.39], [0.274, 9.458, 17.642], [4.811, 5.503, 15.083], [3.485, 4.85, 17.897], [0.319, 5.874, 23.483], [2.077, 3.44, 20.257], [3.818, 4.615, 21.904], [0.32, 0.618, 23.473], [7.962, 10.295, 18.585], [8.398, 0.981, 15.774], [5.651, 8.567, 20.333], [0.319, 4.616, 21.903], [5.569, 4.583, 23.858], [7.32, 4.617, 21.904], [2.033, 8.975, 20.213], [0.32, 2.093, 22.094], [9.072, 9.828, 23.838], [2.068, 7.024, 23.903], [4.238, 7.741, 18.46], [3.82, 7.338, 22.088], [0.319, 7.338, 22.086], [9.07, 8.454, 22.37], [6.489, 5.174, 17.568], [8.764, 3.287, 20.322], [2.072, 3.207, 22.39], [9.071, 1.767, 23.912], [7.319, 7.338, 22.087], [7.322, 2.093, 22.095], [10.292, 2.439, 17.482], [4.647, 2.208, 17.319], [0.182, 2.653, 19.517], [5.573, 1.767, 23.912], [2.071, 9.83, 23.838], [1.776, 6.35, 19.872], [5.483, 0.45, 19.199], [3.815, 9.863, 21.885], [2.795, 3.639, 15.616], [1.702, 0.933, 16.797], [9.528, 8.284, 20.217], [8.404, 7.935, 13.01], [1.083, 4.978, 16.798], [1.339, 1.015, 19.196], [1.553, 7.515, 10.658], [6.627, 3.468, 15.448], [9.972, 6.893, 17.782], [4.724, 10.116, 13.108], [4.843, 3.924, 12.808], [3.725, 8.003, 16.08], [6.405, 5.01, 13.965], [5.938, 10.45, 16.516], [3.159, 3.096, 13.794], [6.937, 7.906, 17.306], [6.709, 1.412, 13.971], [1.127, 5.055, 10.393]]}, "structure_after_r2SCAN": {"cell_angstrom": [10.5, 10.5, 29.0], "elements": "Si O O O O Si O Si O O O O O O O O Si O O O O Si Si O Si Si Si Si O O O O O O O O O Si O O O Si Si O O O Si O Si Si Si Si O O Si O O O O O O O Si Si O O Si Si O Si O O O O O O O Hf O O O O O O Hf Hf Hf Hf Hf Hf Hf O O Hf Hf Hf Hf Hf Hf Hf Hf Hf Hf O O O O O Hf O O O Hf O O Hf O O O O O O O O O O O O O Hf O O Hf O O O O O Hf O O O O O O Sr O Sr Sr O Sr O O O O Sr Sn O Sn O Sr O", "tags": "000001100110010111111111100010001000000110111110011101001001010011111110221112121112121112222121111112212212211121221112221222122211222211122112111111111111111111", "positions_angstrom": [[9.438, 1.567, 7.224], [3.667, 6.087, 7.383], [10.252, 8.343, 5.604], [7.912, 2.169, 7.377], [0.241, 3.894, 8.505], [0.189, 8.596, 16.635], [3.755, 3.729, 10.406], [0.986, 3.529, 7.132], [6.335, 0.138, 7.138], [6.87, 6.283, 11.973], [4.702, 10.339, 10.412], [3.45, 8.221, 8.907], [4.907, 9.695, 5.247], [1.447, 2.384, 10.386], [9.073, 8.654, 8.103], [2.079, 4.326, 12.378], [2.15, 3.792, 10.857], [7.394, 0.214, 10.367], [9.882, 7.989, 10.725], [2.912, 8.971, 11.969], [9.282, 8.745, 15.731], [6.231, 7.134, 10.757], [5.192, 3.529, 11.188], [9.216, 5.161, 16.12], [10.253, 5.004, 9.542], [6.342, 1.71, 7.494], [2.511, 9.424, 8.317], [1.383, 8.343, 5.807], [8.279, 10.502, 12.805], [2.467, 2.821, 7.254], [5.47, 8.047, 7.187], [5.261, 2.635, 6.678], [5.59, 1.966, 11.507], [9.355, 0.16, 6.443], [1.267, 4.969, 6.458], [10.402, 2.577, 6.368], [9.43, 6.233, 8.844], [3.481, 10.419, 5.658], [10.253, 1.352, 8.618], [1.745, 10.3, 9.441], [5.233, 6.57, 9.527], [2.72, 5.62, 6.137], [5.111, 1.223, 17.496], [9.28, 4.567, 10.734], [5.796, 1.808, 8.996], [5.463, 8.26, 11.622], [3.612, 0.775, 13.851], [7.583, 8.795, 5.858], [6.082, 9.27, 6.323], [5.914, 0.888, 10.312], [4.386, 9.459, 11.781], [8.983, 7.707, 9.431], [2.229, 6.995, 5.373], [10.166, 0.384, 10.964], [9.071, 9.065, 6.514], [2.196, 9.582, 5.088], [8.458, 2.271, 11.347], [1.453, 8.596, 7.413], [3.56, 4.339, 5.47], [7.43, 7.746, 9.865], [3.37, 10.364, 7.299], [1.443, 7.933, 15.907], [4.518, 7.212, 8.196], [3.714, 2.834, 6.157], [4.503, 2.0, 14.518], [7.845, 4.057, 12.985], [8.613, 0.668, 11.405], [8.017, 3.818, 11.408], [2.71, 1.719, 12.862], [0.695, 1.014, 9.889], [6.605, 4.069, 10.563], [3.457, 1.497, 5.227], [0.401, 10.486, 21.722], [3.906, 2.712, 21.93], [0.145, 5.181, 18.811], [9.504, 1.571, 20.02], [3.741, 10.81, 17.588], [7.404, 1.24, 23.31], [7.561, 3.128, 18.183], [7.4, 10.485, 21.723], [2.801, 10.456, 14.927], [5.445, 6.126, 19.784], [8.095, 6.703, 19.047], [5.652, 7.646, 23.741], [7.171, 4.882, 19.444], [3.904, 1.238, 23.309], [8.583, 3.289, 16.516], [7.464, 1.793, 19.808], [10.449, 6.887, 19.745], [2.152, 9.077, 22.206], [9.153, 3.83, 22.226], [9.151, 5.204, 23.695], [2.154, 2.39, 23.746], [8.225, 6.79, 16.719], [5.653, 9.076, 22.206], [0.248, 10.506, 19.549], [7.985, 10.282, 16.713], [4.897, 4.588, 16.506], [6.159, 7.758, 18.889], [3.361, 5.637, 19.694], [3.948, 9.968, 19.45], [7.402, 6.496, 23.32], [3.902, 6.497, 23.32], [5.971, 3.468, 20.168], [9.152, 7.645, 23.741], [5.651, 10.451, 23.673], [7.553, 6.831, 14.742], [2.15, 5.204, 23.695], [5.654, 3.828, 22.227], [0.339, 9.998, 17.447], [4.813, 5.754, 14.826], [3.551, 5.413, 17.725], [0.402, 6.496, 23.319], [2.188, 4.026, 20.099], [3.901, 5.236, 21.741], [0.403, 1.24, 23.309], [8.094, 10.796, 18.498], [8.591, 1.456, 15.685], [5.712, 9.164, 20.168], [0.402, 5.238, 21.74], [5.652, 5.204, 23.694], [7.403, 5.238, 21.74], [2.093, 9.562, 20.045], [0.403, 2.714, 21.93], [9.155, 10.449, 23.674], [2.151, 7.646, 23.739], [4.29, 8.3, 18.317], [3.903, 7.96, 21.924], [0.402, 7.959, 21.922], [9.153, 9.075, 22.206], [6.5, 5.661, 17.404], [8.879, 3.928, 20.165], [2.154, 3.828, 22.226], [9.154, 2.388, 23.748], [7.402, 7.959, 21.923], [7.405, 2.714, 21.932], [10.41, 3.013, 17.353], [4.737, 2.744, 17.209], [0.292, 3.228, 19.385], [5.656, 2.389, 23.748], [2.154, 10.451, 23.674], [1.921, 6.938, 19.769], [5.598, 1.012, 19.054], [3.898, 10.485, 21.721], [2.77, 3.972, 15.509], [1.823, 1.534, 16.635], [9.62, 8.838, 20.054], [8.665, 8.186, 13.107], [1.161, 5.464, 16.649], [1.427, 1.571, 19.039], [1.689, 7.478, 10.909], [6.736, 3.856, 15.375], [10.131, 7.432, 17.668], [4.795, 10.333, 13.115], [4.976, 4.178, 12.673], [3.788, 8.541, 15.939], [6.547, 5.338, 13.888], [6.12, 11.031, 16.4], [3.312, 3.489, 13.72], [6.998, 8.454, 17.136], [6.81, 1.725, 13.98], [1.302, 5.136, 10.199]]}, "run_times": ["melt and quench of 2 cells with the learned potential PET-MAD, 64 runs (162 atoms): 2,131 to 4,715 s each on 4 vCPUs (AMD EPYC, Intel Xeon).", "r²SCAN relaxation, 127 runs (162 atoms): 116 to 2,075 s each on 16 vCPUs (AMD EPYC, Intel Xeon).", "HSE06 single point, 3 runs (162 atoms): 518 to 958 s each on 16 vCPUs (AMD EPYC)."]}